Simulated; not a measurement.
{"formula": "BaGa2Te4", "space_group": "Cccm", "property": "Seebeck coefficient against doping and temperature", "of": {"carriers": "electrons"}, "method": {"name": "Boltzmann equation at a constant relaxation time, on HSE06's bands with spin–orbit coupling, as our own script fitted them to its levels and r²SCAN's", "program": "The DFT code and BoltzTraP2 26.3.1", "known_error": "In our tests on 16 doped crystals with gaps under 1 eV in r²SCAN, it missed 66 measured coefficients by 20 μV/K in the median, and nine in ten by under 70. Our checks add no k-points between the lines that a note describes, so a value can occasionally be off by several times what they show, above all where many bands cross near an edge, as in a supercell."}, "notes": ["Each mass is that of one parabolic band with as many electrons and the same conductivity or Seebeck coefficient. Those are of the electrons alone, and count the undoped crystal's own among them.", "The values without an axis are for grains of all orientations side by side.", "While one sign of carrier conducts, the coefficient depends on how the relaxation time changes with energy, and not on its length. The second set of values has scattering in proportion to the density of states, which in doped crystals missed measurements by more, nearly always falling short, and sometimes had the wrong sign.", "The highest power factor is sought among the dopings of 10¹⁷ to 10²¹ per cm³ that give the coefficient the carriers' own sign, and leave the Fermi level within 0.5 eV of the gap.", "Doping only moves the Fermi level in the static crystal's bands, which is crude at 10²¹ per cm³. Phonon drag and polarons are left out, and whether the crystal can be so doped or so heated isn't calculated.", "The remaining notes are on the crystal's structure and ground state.", "Without spin–orbit coupling, a narrow gap in r²SCAN+rVV10 of a compound of Sb, Te, Hg or Tl can be too wide as well as too narrow.", "With spin–orbit coupling a gap in r²SCAN+rVV10 is usually too narrow, so it needn't be nearer the real one than the gap without."], "caution": "Some of these results are doubtful; see the notes after them.", "structure": {"cell": {"a": 6.743, "b": 12.023, "c": 12.06}, "sites": [["Ba", "4a", 0, 0, 0.25], ["Ga", "8l", 0.0007, 0.2551, 0], ["Te", "8k", 0.25, 0.25, 0.1686], ["Te", "8l", 0.2433, 0.9186, 0]], "relaxed_in": "r²SCAN+rVV10", "starting_structure": "a calculated one from the Alexandria database"}, "values": {"net_doping_per_cm3": [1e+18, 1e+19, 1e+20, 1e+21], "seebeck_coefficient_microvolt_per_K": {"300 K": [-315, -137, -36, null], "600 K": [-406, -215, -70, null], "900 K": [-453, -266, -103, null]}, "seebeck_coefficient_with_scattering_by_density_of_states_microvolt_per_K": {"300 K": [-270, -100, -17, null], "600 K": [-356, -169, -36, null], "900 K": [-405, -214, -55, null]}, "seebeck_coefficient_by_axis_microvolt_per_K": {"a": {"300 K": [-316, -138, -36, null], "600 K": [-407, -216, -72, null], "900 K": [-452, -267, -104, null]}, "b": {"300 K": [-315, -137, -35, null], "600 K": [-405, -214, -70, null], "900 K": [-453, -265, -102, null]}, "c": {"300 K": [-315, -136, -36, null], "600 K": [-405, -215, -70, null], "900 K": [-455, -266, -103, null]}}, "conductivity_over_relaxation_time_1e18_per_ohm_m_s": {"300 K": [0.11, 1.1, 9.4, null], "600 K": [0.11, 1.0, 9.2, null], "900 K": [0.1, 0.99, 8.8, null]}, "conductivity_over_relaxation_time_by_axis_1e18_per_ohm_m_s": {"a": {"300 K": [0.11, 1.1, 9.9, null], "600 K": [0.11, 1.1, 9.7, null], "900 K": [0.11, 1.0, 9.3, null]}, "b": {"300 K": [0.11, 1.0, 9.0, null], "600 K": [0.1, 1.0, 8.8, null], "900 K": [0.098, 0.96, 8.4, null]}, "c": {"300 K": [0.11, 1.1, 9.4, null], "600 K": [0.1, 1.0, 9.1, null], "900 K": [0.1, 0.97, 8.7, null]}}, "undoped_seebeck_coefficient_microvolt_per_K": {"600 K": -408, "900 K": -291}, "undoped_seebeck_coefficient_with_scattering_by_density_of_states_microvolt_per_K": {"600 K": -784, "900 K": -548}, "undoped_seebeck_coefficient_by_axis_microvolt_per_K": {"a": {"600 K": -255, "900 K": -194}, "b": {"600 K": -479, "900 K": -330}, "c": {"600 K": -533, "900 K": -372}}, "undoped_conductivity_over_relaxation_time_1e18_per_ohm_m_s": {"600 K": 0.00035, "900 K": 0.015}, "undoped_conductivity_over_relaxation_time_by_axis_1e18_per_ohm_m_s": {"a": {"600 K": 0.00041, "900 K": 0.017}, "b": {"600 K": 0.00032, "900 K": 0.014}, "c": {"600 K": 0.00032, "900 K": 0.013}}, "undoped_carriers_of_each_sign_per_cm3": {"600 K": 2500000000000000.0, "900 K": 1.1e+17}, "fermi_level_above_the_conduction_band_bottom_eV": {"300 K": [-0.03, 0.06, 0.29, null], "600 K": [-0.11, 0.02, 0.28, null], "900 K": [-0.22, -0.03, 0.26, null]}, "conductivity_mass_in_electron_masses": {"300 K": [0.26, 0.26, 0.3, null], "600 K": [0.27, 0.27, 0.31, null], "900 K": [0.28, 0.28, 0.32, null]}, "seebeck_mass_in_electron_masses": {"300 K": [0.25, 0.25, 0.26, null], "600 K": [0.25, 0.25, 0.26, null], "900 K": [0.26, 0.26, 0.27, null]}, "highest_power_factor_over_relaxation_time_1e10_W_per_m_K2_s": {"300 K": 2.0, "600 K": 5.6, "900 K": 9.8}, "doping_at_that_power_factor_per_cm3": {"300 K": 1e+19, "600 K": 3e+19, "900 K": 5e+19}, "seebeck_coefficient_at_that_power_factor_microvolt_per_K": {"300 K": -132, "600 K": -135, "900 K": -139}, "gap_of_these_bands_eV": 0.95}, "ground_state": {"method": "r²SCAN+rVV10", "program": "dft", "energy_above_hull_meV_per_atom": 0, "magnetic_order": "none"}, "notes_on_the_results": {"notes": ["The bands are r²SCAN's, corrected by a fit to HSE06's own levels at 48 k-points. Near the edges the fit misses a point that is left out of it by about 10 meV, on average.", "The bands have a gap of 0.95 eV, against a gap of 0.61 eV in r²SCAN with spin–orbit coupling. HSE06 was made self-consistent on a thin k-mesh, which can widen a narrow gap by about 0.05 eV.", "The sums count the calculated bands' states within 1.2 eV of the band edges, with BoltzTraP2's limit on the Fermi function's argument (fd._FD_XMAX) set to 60. For the second set, our script finds the mean squared velocity at each energy in bins of 0.005 meV, on up to eight randomly shifted k-meshes.", "BoltzTraP2 interpolated the bands from 446 k-points that symmetry leaves distinct, and misses further points near the edges by about 1 meV. The crystal's lattice planes lie up to 12.1 Å apart, so each k-point near a band edge was put on a line of 12 across the zone, at right angles to those planes. As a check, the sums were repeated with lines of half as many, and with a Fourier series that is smoother from one line to the next, each time with other random shifts. That changes the given tables of Seebeck coefficients and conductivities by 4% or less, with a coefficient's size taken as at least 86 μV/K and at most 500.", "The undoped values hang on the gap, and the coefficient above all on the assumption that electrons and holes have the same relaxation time. At 600 K they hold only for a perfect crystal, since a real one's defects can outnumber so few carriers. At 300 K so few carriers cross the gap that they aren't given.", "A null Seebeck coefficient at one doping is where the Fermi level would lie over 0.5 eV beyond the gap, which wasn't calculated."]}, "run_times": {"this_property": ["r²SCAN single point, 2 runs (14 atoms): 17 s (24 k-points) and 35 s (108 k-points) on 4 vCPUs (AMD EPYC).", "r²SCAN single point with band energies (14 atoms, 48 k-points, bands at 56 k-points): 15 s on 16 vCPUs (AMD EPYC).", "r²SCAN single point with band energies (14 atoms, 48 k-points, bands at 21 k-points): 31 s on 4 vCPUs (AMD EPYC).", "r²SCAN+SOC single point with band energies, 6 runs (14 atoms, 48 k-points): from 26 s (bands at 6 k-points) to 69 s (bands at 51 k-points) on 16 vCPUs, summing to 5.4 min.", "Gaussian-process model of a hybrid's correction to the bands, 4 runs: 1 to 2 s each on 4 vCPUs (AMD EPYC), summing to 5 s.", "HSE06+SOC single point with band energies, 7 runs (14 atoms, 12 k-points, bands at 6 k-points, light settings): 71 s to 2.0 min each on 32 vCPUs (Intel Xeon), summing to 12 min.", "r²SCAN+SOC single point with band energies, 4 runs (14 atoms, 48 k-points, bands at 70 k-points): 78 s to 6.2 min each on 16 vCPUs (Intel Xeon), summing to 13 min.", "BoltzTraP2, band interpolation and Boltzmann transport, 3 runs (14 atoms, 8 bands): from 16 s (446 irreducible k-points) to 24 s (347 irreducible k-points) on 4 vCPUs (AMD EPYC), summing to 64 s.", "Together these used 12 vCPU-hours."]}}